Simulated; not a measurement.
{"formula": "ScCoPdGa", "space_group": "F-43m", "property": "magnetic ground state among collinear orders", "method": {"name": "r²SCAN", "program": "dft", "known_error": "On metals of V to Ni other than oxides and halides in our tests, it told rightly whether a magnet has a net moment or is an antiferromagnet in 82 of 96, made strong magnets' net moments 14% too large on average, and gave moments to 13 of 22 that have no magnetic order. Its competing phases and elements may have used any of our builds. Put on one zero, their energies agreed within 0.13 meV per atom in nine of ten, but about one magnetic run in fifty ended in another state."}, "notes": ["The moments are spins alone, and a site's is that within a sphere whose radius is about 0.4 of its atom's shortest bond.", "r²SCAN puts the magnetic metals Cr, Fe and Co too low in energy beside many of their compounds, so one that has been made can seem unstable, most of all where that element is among its competing phases.", "Plain r²SCAN's moments in the antiferromagnetic metals that we tested were about right where the measured ones are large, but 1 to 2 μB too high where those are about 2 μB or less. Plain r²SCAN also gives moments, small or large, to many metals that have no magnetic order."], "caution": "Some of these results are doubtful; see the notes after them.", "values": {"magnetic_order": "antiferromagnetic", "kind_of_order_is_decided_in_this_method": true, "net_moment_μB_per_formula_unit": 0.0, "site_moments_μB": {"Co": [1.56, -1.56], "Pd": [0.05, -0.05]}, "list_of_orders": [{"order": "the ground state's order (spins opposed in 2/3 of the Co–Co pairs at 4.38 Å and none at 6.19 Å)", "energy_meV_per_magnetic_atom": -37}, {"order": "parallel spins", "energy_meV_per_magnetic_atom": 0}, {"order": "spins opposed in 2/3 of the Co–Co pairs at 4.38 Å and 1/3 at 6.19 Å", "energy_meV_per_magnetic_atom": 26}, {"order": "spins opposed in half of the Co–Co pairs at 4.38 Å and all at 6.19 Å", "energy_meV_per_magnetic_atom": 132}]}, "structure": {"cell": {"a": 6.195}, "sites": [["Sc", "4a", 0, 0, 0], ["Co", "4c", 0.25, 0.25, 0.25], ["Pd", "4d", 0.75, 0.75, 0.75], ["Ga", "4b", 0.5, 0.5, 0.5]], "relaxed_in": "r²SCAN", "starting_structure": "a calculated one from the Open Quantum Materials Database"}, "ground_state": {"method": "r²SCAN", "program": "dft", "energy_above_hull_meV_per_atom": 44}, "notes_on_the_results": {"notes": ["By their coarse meshes of k-points, the list's energies can be several meV off.", "Spins are opposed in 2/3 of the Co–Co pairs at 4.38 Å and in none at 6.19 Å. The spins form alternating (100) layers, 3.1 Å apart.", "This is the lowest state found from five collinear starts. The list's distances and energies, per Co, are from rougher runs with fewer k-points, on the structure relaxed from parallel spins. With the two compared states relaxed and with the full k-points, this state lies 37 meV per Co below parallel spins. The list leaves out the state without moments, which lies at +393."]}}